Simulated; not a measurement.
{"material": "amorphous SiO₂/largely crystalline HfO₂ with an oxide layer of 50% Ge and 50% Pm", "family": "dipole layers between amorphous silica and largely crystalline hafnia", "design": {"dopant": "Pm", "codopant": "Ge", "share": 50}, "added_cations_1e14_per_cm2": {"Ge": 3.63, "Pm": 3.63}, "method": "Learned potentials made this structure. NEP89 quenched the two films, and PET-MAD relaxed them, and then, with every mass set to 25 u, melted the middle of the stack at 5000 K, held it at 3200 K for 4.5 ps, cooled it to 1400 K in 9 ps and then to 100 K, and relaxed it. r²SCAN in our DFT code at 500 eV (PAW, Γ point, dipole correction) then relaxed it for up to 12 steps, towards 0.12 eV/Å. Atoms tagged 0 stayed where the potentials put them, and those tagged 2 moved as one body. The undoped stacks' and crystalline oxides' values were calculated beforehand in our DFT code, with the same PAW files. A threshold shift is the vacuum step of a blank, which is the same stack with a layer of HfO₂, less this stack's. The learned potential is poor for open 4f shells, so it melted La in place of Pm, and only the DFT relaxation tells the two apart. There Pm is trivalent, with its 4f electrons held in the core, so their levels are left out of the gap.", "check_against_measurements": "This method missed its check: for six elements, differences between mean shifts were 0.32 V off, where 0.25 was allowed and predicting no change gives 0.44. That supports a large change's direction, and not its size. The other quantities are unchecked. No measured shift was compared for Ge. No measured shift was compared for Pm.", "limits": "There is no silicon channel, gate metal or fixed charge, and the layer was put at the interface by hand. The potentials have no explicit long-range electrostatics. PET-MAD's energies favour large dipoles more than r²SCAN's do, so it probably exaggerates differences between layers. The slab's free faces can set its gap. The melt's height is fixed by an assumed volume for each oxide, which the added thickness mostly repeats.", "note": "This is one small glass. Its step scatters from glass to glass by 0.6 to 1.2 V, depending on the layer, so only the mean of many is a prediction. A state's shares are as our DFT code divides it among the atoms, and another division would give other shares.", "caution": "Some of these results are doubtful; see the notes after them.", "zero_of_the_shifts": "The blank only adds HfO₂ to HfO₂, which should shift nothing, yet its vacuum step lies 0.26 ± 0.05 V from that of the stack with no layer, for an unknown cause. So the zero of these shifts is unsure by about that much, and those from the blank were mostly more negative than the measured ones. This layer's mean shift is negative from the blank and positive from the stack with no layer, so the calculation doesn't show which way it moves a threshold.", "threshold_shift_of_all_cells_V": {"mean": -0.233, "standard_error": 0.072, "cells": 126, "mean_from_the_stack_with_no_layer": 0.036}, "r2SCAN": {"vacuum_step_hafnia_less_silica_eV": -0.862, "slab_gap_eV": 3.985, "highest_filled_state_shares": {"O": 0.95, "Si": 0.0, "Hf": 0.05, "Ge": 0.0, "Pm": 0.0}, "lowest_empty_state_shares": {"O": 0.59, "Si": 0.03, "Hf": 0.08, "Ge": 0.23, "Pm": 0.07}, "threshold_shift_V": 0.114, "largest_force_left_eV_per_angstrom": 0.178, "dopants": {"Ge": {"effective_coordination_number": 4.15, "oxygen_bond_angstrom": 1.777, "share_of_its_oxygens_on_Si": 0.4, "share_of_its_oxygens_on_Hf": 0.47}, "Pm": {"effective_coordination_number": 4.02, "oxygen_bond_angstrom": 2.27, "share_of_its_oxygens_on_Si": 0.24, "share_of_its_oxygens_on_Hf": 0.71}}, "Si_O_Si_bridges": 40, "oxygens_on_one_Si": 16, "O_O_bonds": 0}, "structure_from_the_learned_potentials": {"cell_angstrom": [10.5, 10.5, 29.0], "elements": "O Si Si O Si Si O O O O O O O O Si Si O Si O O Si O Si O O O O O O O O O Si Si Si Si O Si O O O O O O O O O Si Si Si O O Si O Si Si Si O O Si O Si O O O O O O O O Si O O O O Hf O Hf Hf O O Hf O O Hf O O O O O O O O O Hf O O O O Hf Hf O Hf Hf Hf O O Hf O Hf O O Hf Hf Hf O Hf O Hf Hf O Hf O O O O O O O O O O O O Hf O O Hf O O Hf Hf O O O Ge O O O O O Pm O O Ge O Pm O O Ge O Ge Pm O Pm O", "tags": "0011110101001001111010101000011110000011100111111000010001011110000010012121122121112112222211121212122112222122222112121111111221211112222112121111111111111111111111", "positions_angstrom": [[3.792, 8.636, 7.58], [7.759, 6.128, 5.847], [9.725, 1.118, 9.36], [8.78, 0.915, 13.484], [10.374, 8.776, 8.766], [1.449, 10.056, 10.768], [2.529, 9.743, 5.651], [4.067, 5.347, 9.781], [0.84, 8.974, 7.454], [9.517, 7.387, 8.958], [9.82, 1.981, 7.983], [0.315, 0.647, 5.963], [0.887, 8.74, 10.019], [5.934, 2.507, 5.557], [5.158, 8.145, 8.322], [5.3, 0.586, 11.748], [7.732, 3.803, 11.86], [3.15, 1.22, 9.02], [4.278, 1.816, 11.911], [5.305, 6.587, 7.939], [2.251, 3.132, 16.688], [7.894, 6.068, 7.458], [4.289, 5.72, 11.365], [7.062, 10.428, 5.511], [6.523, 3.094, 9.565], [6.581, 5.103, 5.399], [7.075, 1.338, 7.709], [5.059, 8.904, 5.274], [7.426, 7.683, 5.438], [5.372, 8.286, 9.883], [2.455, 3.322, 15.072], [6.056, 0.622, 10.284], [7.937, 3.49, 10.322], [0.003, 4.905, 5.986], [1.467, 10.311, 6.736], [2.9, 5.617, 5.78], [6.392, 8.9, 7.579], [5.436, 4.038, 5.864], [1.795, 2.7, 12.294], [7.153, 9.951, 15.071], [8.764, 2.075, 10.217], [0.161, 3.307, 5.833], [8.515, 2.015, 5.66], [5.842, 5.909, 11.79], [2.782, 9.808, 17.836], [0.48, 0.816, 10.378], [2.909, 2.615, 9.867], [9.88, 0.682, 14.627], [6.09, 1.624, 8.977], [7.073, 1.446, 6.09], [10.377, 5.223, 7.585], [4.625, 1.343, 8.288], [3.629, 8.592, 5.944], [8.649, 4.862, 9.63], [6.535, 8.962, 5.94], [9.963, 1.967, 6.363], [4.356, 5.309, 8.204], [10.287, 4.13, 13.581], [9.2, 5.596, 5.265], [3.165, 2.894, 11.478], [2.895, 0.028, 10.157], [7.464, 10.425, 13.502], [9.34, 10.05, 8.928], [1.372, 5.433, 5.312], [4.016, 4.548, 5.193], [2.956, 5.472, 7.406], [5.168, 4.098, 7.48], [2.117, 0.875, 7.81], [0.8, 2.623, 17.196], [3.246, 7.139, 5.372], [9.157, 5.873, 8.438], [6.381, 0.97, 12.902], [4.404, 7.489, 23.807], [0.923, 5.406, 15.507], [0.906, 10.303, 23.762], [6.286, 10.051, 19.445], [4.35, 9.576, 20.119], [0.906, 3.684, 22.272], [4.406, 8.935, 22.285], [9.679, 7.149, 15.936], [6.158, 5.098, 21.79], [3.938, 8.097, 18.762], [8.328, 5.135, 15.15], [3.877, 7.595, 16.806], [4.405, 3.683, 22.274], [5.369, 10.488, 16.997], [7.686, 9.145, 12.576], [6.158, 10.348, 21.8], [0.905, 5.049, 23.747], [7.903, 10.303, 23.761], [7.908, 5.05, 23.747], [2.656, 5.097, 21.791], [3.945, 6.4, 19.627], [7.899, 9.226, 20.259], [7.15, 1.229, 16.756], [7.903, 2.245, 23.803], [10.374, 9.012, 17.608], [7.903, 7.49, 23.806], [9.168, 0.729, 16.071], [6.154, 6.345, 23.377], [8.855, 8.995, 16.332], [4.403, 2.243, 23.805], [0.906, 8.937, 22.287], [9.95, 5.738, 19.768], [6.39, 3.508, 19.246], [2.656, 2.568, 21.99], [9.656, 7.822, 21.995], [7.905, 8.936, 22.286], [9.654, 10.349, 21.805], [8.101, 5.914, 17.164], [6.154, 7.822, 21.994], [2.655, 10.35, 21.803], [9.655, 6.344, 23.377], [9.654, 1.102, 23.386], [2.655, 6.345, 23.377], [1.237, 6.365, 19.255], [9.69, 9.636, 19.386], [0.905, 2.245, 23.802], [9.897, 2.843, 18.572], [6.155, 1.098, 23.384], [6.51, 2.411, 15.374], [3.707, 8.413, 13.341], [9.696, 4.823, 17.997], [7.902, 10.027, 17.912], [10.335, 1.008, 19.301], [4.669, 9.676, 12.154], [3.273, 1.859, 17.072], [9.654, 2.57, 21.991], [4.409, 10.301, 23.759], [7.274, 7.629, 16.4], [4.406, 5.049, 23.747], [8.773, 6.998, 18.852], [0.974, 9.188, 20.167], [8.102, 2.639, 17.783], [5.516, 8.514, 16.052], [9.656, 5.097, 21.79], [6.153, 2.57, 21.991], [7.904, 3.684, 22.272], [2.656, 7.823, 21.995], [4.413, 3.661, 20.058], [2.76, 4.881, 19.598], [2.655, 1.1, 23.385], [8.142, 3.794, 20.136], [0.905, 7.489, 23.806], [5.8, 8.385, 18.372], [1.169, 3.118, 13.878], [1.446, 9.517, 12.343], [2.71, 4.373, 17.63], [10.158, 9.517, 14.582], [3.836, 9.889, 15.056], [3.44, 6.951, 11.981], [1.406, 7.076, 16.815], [3.79, 4.293, 12.012], [6.162, 1.513, 18.881], [3.648, 0.221, 16.572], [6.556, 4.902, 17.869], [6.687, 3.899, 13.758], [10.068, 6.967, 13.209], [1.965, 7.95, 14.418], [0.566, 8.381, 13.512], [5.204, 7.653, 14.286], [9.971, 5.658, 14.587], [7.102, 7.635, 11.081], [0.712, 1.492, 14.42], [2.234, 0.659, 19.692], [0.803, 3.806, 20.037]]}, "structure_after_r2SCAN": {"cell_angstrom": [10.5, 10.5, 29.0], "elements": "O Si Si O Si Si O O O O O O O O Si Si O Si O O Si O Si O O O O O O O O O Si Si Si Si O Si O O O O O O O O O Si Si Si O O Si O Si Si Si O O Si O Si O O O O O O O O Si O O O O Hf O Hf Hf O O Hf O O Hf O O O O O O O O O Hf O O O O Hf Hf O Hf Hf Hf O O Hf O Hf O O Hf Hf Hf O Hf O Hf Hf O Hf O O O O O O O O O O O O Hf O O Hf O O Hf Hf O O O Ge O O O O O Pm O O Ge O Pm O O Ge O Ge Pm O Pm O", "tags": "0011110101001001111010101000011110000011100111111000010001011110000010012121122121112112222211121212122112222122222112121111111221211112222112121111111111111111111111", "positions_angstrom": [[3.792, 8.636, 7.58], [7.759, 6.128, 5.847], [9.751, 1.136, 9.369], [9.092, 1.092, 13.169], [10.38, 8.787, 8.773], [1.55, 10.089, 10.672], [2.529, 9.743, 5.651], [4.109, 5.378, 9.792], [0.84, 8.974, 7.454], [9.49, 7.409, 8.959], [9.82, 1.981, 7.983], [0.315, 0.647, 5.963], [0.9, 8.758, 10.015], [5.934, 2.507, 5.557], [5.158, 8.145, 8.322], [5.44, 0.573, 11.743], [7.823, 3.833, 11.871], [3.178, 1.24, 8.993], [4.21, 1.6, 11.925], [5.305, 6.587, 7.939], [2.757, 3.414, 16.404], [7.894, 6.068, 7.458], [4.632, 5.695, 11.322], [7.062, 10.428, 5.511], [6.547, 3.1, 9.579], [6.581, 5.103, 5.399], [7.075, 1.338, 7.709], [5.059, 8.904, 5.274], [7.426, 7.683, 5.438], [5.308, 8.329, 9.866], [2.9, 3.516, 14.782], [6.117, 0.62, 10.242], [7.968, 3.501, 10.338], [0.003, 4.905, 5.986], [1.467, 10.311, 6.736], [2.9, 5.617, 5.78], [6.392, 8.9, 7.579], [5.436, 4.038, 5.864], [2.079, 3.271, 12.082], [7.588, 10.127, 14.846], [8.796, 2.082, 10.229], [0.161, 3.307, 5.833], [8.515, 2.015, 5.66], [6.184, 6.097, 11.585], [3.332, 10.14, 17.644], [0.57, 0.851, 10.305], [3.1, 2.647, 9.832], [10.242, 0.935, 14.275], [6.094, 1.644, 8.965], [7.073, 1.446, 6.09], [10.377, 5.223, 7.585], [4.625, 1.343, 8.288], [3.629, 8.592, 5.944], [8.675, 4.846, 9.605], [6.535, 8.962, 5.94], [9.963, 1.967, 6.363], [4.356, 5.309, 8.204], [10.506, 4.298, 13.498], [9.2, 5.596, 5.265], [3.488, 2.95, 11.415], [2.986, 0.006, 10.058], [7.79, 10.596, 13.264], [9.346, 10.058, 8.959], [1.372, 5.433, 5.312], [4.016, 4.548, 5.193], [2.956, 5.472, 7.406], [5.168, 4.098, 7.48], [2.117, 0.875, 7.81], [1.281, 2.997, 16.889], [3.246, 7.139, 5.372], [9.157, 5.873, 8.438], [6.565, 1.042, 12.801], [5.118, 7.844, 23.484], [1.401, 5.608, 15.204], [1.621, 10.658, 23.44], [6.897, 10.298, 19.134], [4.973, 9.864, 19.858], [1.62, 4.039, 21.95], [5.121, 9.29, 21.962], [10.19, 7.402, 15.714], [6.872, 5.454, 21.468], [4.333, 8.352, 18.618], [8.708, 5.46, 15.008], [4.24, 7.833, 16.682], [5.12, 4.038, 21.952], [5.887, 10.804, 16.734], [8.015, 9.324, 12.322], [6.872, 10.703, 21.478], [1.619, 5.404, 23.424], [8.618, 10.658, 23.439], [8.622, 5.405, 23.425], [3.37, 5.452, 21.469], [4.702, 6.645, 19.398], [8.584, 9.574, 19.938], [7.648, 1.545, 16.467], [8.618, 2.6, 23.48], [10.949, 9.302, 17.29], [8.618, 7.845, 23.483], [9.59, 1.035, 15.742], [6.869, 6.7, 23.054], [9.348, 9.272, 16.083], [5.118, 2.598, 23.483], [1.62, 9.292, 21.965], [10.739, 6.125, 19.481], [7.065, 3.746, 19.003], [3.371, 2.924, 21.667], [10.37, 8.177, 21.673], [8.62, 9.291, 21.963], [10.369, 10.704, 21.483], [8.671, 6.238, 17.018], [6.869, 8.177, 21.672], [3.369, 10.705, 21.48], [10.369, 6.699, 23.055], [10.368, 1.457, 23.064], [3.37, 6.7, 23.054], [2.027, 6.783, 18.891], [10.373, 9.982, 19.071], [1.62, 2.6, 23.479], [10.446, 3.175, 18.339], [6.869, 1.453, 23.061], [6.933, 2.767, 15.176], [4.116, 8.342, 13.348], [10.35, 5.18, 17.76], [8.43, 10.322, 17.617], [11.055, 1.352, 18.978], [5.036, 9.562, 12.105], [3.732, 2.114, 16.822], [10.369, 2.925, 21.669], [5.124, 10.656, 23.436], [7.798, 7.904, 16.246], [5.121, 5.404, 23.425], [9.457, 7.331, 18.655], [1.674, 9.529, 19.838], [8.666, 2.928, 17.53], [5.989, 8.733, 15.948], [10.371, 5.452, 21.467], [6.868, 2.925, 21.668], [8.618, 4.039, 21.95], [3.37, 8.178, 21.672], [5.075, 3.923, 19.75], [3.493, 5.162, 19.264], [3.37, 1.455, 23.062], [8.858, 4.04, 19.834], [1.62, 7.844, 23.484], [6.215, 8.666, 18.075], [1.494, 3.422, 13.71], [1.705, 9.636, 12.222], [3.316, 4.653, 17.299], [10.502, 9.76, 14.314], [4.34, 10.001, 14.886], [3.74, 6.782, 12.124], [1.888, 7.274, 16.542], [4.507, 4.146, 11.899], [6.753, 1.766, 18.63], [4.166, 0.481, 16.326], [7.151, 5.204, 17.704], [7.016, 4.418, 13.743], [10.454, 7.13, 13.024], [2.305, 8.185, 14.336], [0.907, 8.54, 13.374], [5.624, 7.619, 14.299], [10.375, 5.882, 14.408], [7.178, 7.955, 10.868], [1.083, 1.722, 14.032], [2.875, 0.974, 19.405], [1.514, 4.199, 19.728]]}, "notes_on_the_results": {"known_limit": "Where our DFT code holds a lanthanide's 4f shell in the core, it uses pslibrary's PAW files with an added f projector. That projector was set by agreement with VASP, so a repeat in VASP isn't wholly independent. "}, "run_times": ["melt and quench of 2 cells with the learned potential PET-MAD, 64 runs (166 atoms): 2,229 to 7,440 s each on 4 vCPUs (AMD EPYC, Intel Xeon).", "r²SCAN relaxation in our DFT code, 127 runs (166 atoms): 146 to 2,264 s each on 16 vCPUs (AMD EPYC, Intel Xeon).", "HSE06 single point in our DFT code, 4 runs (166 atoms): 524 to 1,050 s each on 16 vCPUs (AMD EPYC, Intel Xeon)."]}